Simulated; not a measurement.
{"material": "amorphous Mg₀.₉Nb₀.₁O₁.₁₅ on Si₃Ge", "family": "amorphous insulators on silicon, germanium and other cubic channels", "design": {"channel": "Si3Ge", "host": "Mg", "guest": "Nb", "share": 0.1, "nitrogen": 0}, "what": "band alignment of amorphous Mg₀.₉Nb₀.₁O₁.₁₅ and Si₃Ge(001), as the mean of 10 stacks", "method": "A stack is periodic, with two abrupt interfaces on Si₃Ge(001), and has no native oxide, interlayer, hydrogen or fixed charge. The insulator has just enough extra anions to take the electrons of the faces' cut bonds. The channel is an unstrained, ordered cell of eight atoms, and not a random alloy. The insulator was melted and quenched between the faces by the learned potential PET-MAD, with every mass set to 25 u, under restraints that keep the channel whole, its back bonds free of anions, the anions apart and the film unpolarised. Then r²SCAN relaxed it for up to about eight steps at one k-point, with the channel's inner planes held, and lined up the two sides by the potentials at their atoms. The insulator's edges are medians over 6 cells of the glass alone, which PET-MAD quenched and r²SCAN relaxed. They are from PBE0 with 1/ε∞ of exact exchange, in one snapshot of PET-MAD's zero-point and 300 K vibrations. The channel's edges are HSE06's at r²SCAN's lattice, with the valence edge raised as spin–orbit coupling raises r²SCAN's. The code is our DFT code, but for the channel's lattice and spin–orbit shift and the glass's ε∞, which are VASP's. The optical permittivity is from r²SCAN in VASP.", "check_against_measurements": {"summary": "This method failed its check, against internal photoemission from one group on 12 channels and photoemission from seven groups on silicon. Between channels, a change in the insulator's conduction edge over the channel's valence edge was 0.68 eV off (root mean square), where 0.5 was allowed and predicting no change gives 0.70. A change of insulator was 0.69 eV off for electrons, against 0.64, and 0.87 for holes, against 0.92. Without silica, both were about twice as far off as predicting no change. Against internal photoemission, the conduction edges of insulators other than silica lay 0.5 eV too low on silicon, on average, and 0.5 eV too high on germanium. Barriers for holes were 0.7 eV too high on average, and Al₂O₃'s and HfO₂'s on silicon 0.9 to 2.3 eV too high. Nine of the alloy channels weren't compared, SiGe among them. The channel's gap, which the barrier for electrons subtracts, is unchecked, as are the density, the permittivity and the bonds.", "properties": {}}, "caveats": ["The potential feels no long-range field, and it sets where the ions near the interface end up, and so the interface's dipole. Melting eight pairs again in r²SCAN moved their mean barriers by up to 0.7 eV, and the standard errors leave that out.", "A stack has a gap if r²SCAN gives it over 0.3 eV at its one k-point. The others are averaged in, and the mean is unsound if they are the majority.", "By our own rule, a cell is partly crystallised if its cations' strongest Bragg peak is over half a perfect crystal's. Glassy ones have 0.15 to 0.4 of it, and some lie between.", "The hybrid's gaps of these glasses can miss those of real films by about 2 eV either way. Silica's is 9.9 eV against a measured 8.9 (Afanas'ev and Stesmans, 2000)."], "against_photoemission": "This very pair wasn't compared. In the check's MgO on Si, the insulator's conduction edge over the channel's valence edge is 0.80 eV below one group's measured value, and the barrier for holes is 0.31 eV above what follows from that group's gap of the insulator. This design may miss by another amount.", "percent_of_stacks_with_a_gap": 100.0, "channel_gap_ev": 0.915, "values": {"electron_barrier_ev": 1.575, "hole_barrier_ev": 3.265, "insulator_gap_ev": 5.755, "density_g_cm3": 3.254, "optical_permittivity": 3.134}, "standard_errors_of_sampling": {"electron_barrier_ev": 0.116, "hole_barrier_ev": 0.116, "insulator_gap_ev": 0.089, "density_g_cm3": 0.026, "optical_permittivity": 0.013}, "standard_deviation_between_stacks_ev": 0.303, "with_the_glass_edges_from": {"r2scan": {"electron_barrier_ev": 0.97, "hole_barrier_ev": 1.845}, "hse06": {"electron_barrier_ev": 1.169, "hole_barrier_ev": 2.651}, "dielectric_dependent_pbe0_at_rest": {"electron_barrier_ev": 1.703, "hole_barrier_ev": 3.498}}, "partly_crystallised_but_counted_with_the_rest": {"stacks": "0 of 10", "cells_of_the_glass": "0 of 6"}, "definitions": "The barrier for holes is the channel's valence edge less the insulator's, and that for electrons is the insulator's conduction edge less the channel's. By our own rule, the glass's valence edge passes over one filled level for every 20 anions, which in oxides usually puts it 0.2 to 0.7 eV under the highest, and with nitrogen can put it further. Its conduction edge passes over up to as many empty levels that are spread over fewer than ten atoms.", "run_times": ["r²SCAN and HSE06 on the channel's crystal in our DFT code (8 atoms): 120 s on 16 vCPUs (Intel Xeon).", "melt, quench and vibrations of the glass with PET-MAD, 6 runs (125 atoms): 2,268 to 2,381 s each on 4 vCPUs (AMD EPYC).", "r²SCAN relaxation of the glass in our DFT code, 6 runs (125 atoms): 158 to 848 s each on 16 vCPUs (Intel Xeon).", "levels of the glass in our DFT code, once with HSE06 and twice with dielectric-dependent PBE0, 6 runs (125 atoms): 310 to 612 s each on 16 vCPUs (AMD EPYC, Intel Xeon).", "melt and quench of the insulator on the channel with PET-MAD, 10 runs (243 atoms): 955 to 2,153 s each on 16 vCPUs (AMD EPYC, Intel Xeon).", "r²SCAN relaxation of the stack in our DFT code, 10 runs (243 atoms): 120 to 474 s each on 16 vCPUs (AMD EPYC, Intel Xeon)."]}